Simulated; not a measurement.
{"film": "amorphous In–Ga–Zn oxide (In:Ga:Zn = 2:2:1)", "defect": "one added H", "series": "Added H atoms in amorphous In–Ga–Zn oxide (In:Ga:Zn = 2:2:1), from site to site", "method": "Plane-wave PAW DFT in our DFT code, at the one k-point (¼, ¼, ¼) and at the film's own fixed lattice. r²SCAN found the structures, with the middle of a smooth cutoff at 330 eV in the searches and then at 540 eV. HSE06, DD-PBE0 and HISS are single points at those structures, at 510 eV. DD-PBE0 has 1/ε∞ = 0.278 of exact exchange, by the film's calculated ε∞, and HISS is a double range-separated hybrid. An even number of electrons was relaxed without spin, and then tested for a lower magnetic state in r²SCAN, but in the hybrids only at saddles with a narrow gap. \"HSE06, relaxed\" is no single point, but has each structure converged again in HSE06. At each charge DFT relaxed starting structures about the site, and for a full shell that stayed there a learned potential proposed more. The lowest form at the site was taken, which needn't be the lowest in the cell. Where hops were searched, it then settled, step by step, into any lower minimum that it reaches with its electrons kept, either over less than 0.2 eV or, if that minimum is no hop away, by a way no higher than its lowest hop. Values are for the settled form unless they say otherwise. H was searched throughout one sphere, of radius 3.5 Å about an O, so its forms lie at different places. At +1 it's a hydroxyl. At −1 it was searched as H⁻ on metal, and separately as a hydroxyl beside two electrons that metals trap within 4.2 Å of the H, and a level takes the lower of those in each method unless it says otherwise. That second search mostly began by drawing two metals together as the O between them made way. It had no learned potential, hops or settling, so how fast its form arises is unknown, and charge 0 wasn't started from it. A hop moves an O or H by over 1.5 Å to another site, or changes what an H is bonded to. It keeps any trapped electrons at every minimum and saddle on its way, and in r²SCAN has a barrier back of at least 0.15 eV. Its barrier is r²SCAN's highest saddle over the start, with no zero-point energy or correction for images. Where it has several, those within 0.1 eV of that one were tested too, and some lower ones, as where its prefactor is large. Its rate adds the waiting time over any of them that lengthens the wait by a quarter or more in some method. An untested one may still be the slowest. A rate is along that one way, and counts no time in any minimum but the start. A hop's end may fall further. A single hop may be undone, so these aren't the activation energies of diffusion. Climbing-image nudged elastic bands (NEBs) ran towards the likeliest neighbouring minima. A saddle was sought at each hump, and any that converged was relaxed down both sides, until saddles, or NEBs with no hump, joined the two ends, or a few rounds had run. The lowest hops found are given, with each sort of end in turn. Rates are from harmonic transition-state theory with quantum modes and no thermal expansion, times Skodje and Truhlar's tunnelling factor for a parabolic barrier. A prefactor is one saddle's rate divided by exp(−barrier/kT), so it includes the zero-point energy, which the barrier leaves out. Every method's rate has r²SCAN's prefactor, in which any other mode within 15 cm⁻¹ of zero counts as 15. The modes are the whole cell's, at the lower cutoff. Structures and charges are r²SCAN's. In, Ga and Zn count as bonded to O within 2.65, 2.35 and 2.5 Å, and to H within 2.45, 2.2 and 2.25. A bond to O is broken or made if it passes that by 0.15 Å on both sides. Coordinates are in Å from the O, the vacant site, the H or the middle of two H.", "film's_making": "The film is modelled by 8 cubic, periodic and stoichiometric cells of 168 atoms, with no surface and no hydrogen of their own. A learned potential cooled each from a melt, at 10 K/ps from 1,900 to 700 K, at no pressure. r²SCAN relaxed the cells to zero pressure, though a cube keeps a shear stress of about 1 GPa, and aged them: it put a vacancy (neutral, and +2) or a proton at each O, or a hydride beside each metal atom, relaxed, undid that and relaxed again, and kept any form that was over 0.04 eV lower with no O–O or metal–metal bond. A wider search can still find lower ones. A sputtered or ALD film isn't made so, and its structure may differ.", "known_errors": "At 34 sites r²SCAN's search was repeated with twice the effort and another seed. Of their 50 lowest barriers, 37 stayed within 0.05 eV. The rest moved by a median of 24%, and three several-fold, mostly as the defect began in another form. At the full cutoff and with opposite finite differences, 12 hops' r²SCAN prefactors moved by 0.08 of a decade (root mean square; 20%), but the harmonic approximation itself wasn't tested. Converged again in cells eight times as large, in r²SCAN at the lower cutoff, 61 barriers moved by 0.10 eV (root mean square; 12% of their mean), and most where the defect rearranges the film widely. Nine more had saddles whose filled level lay over r²SCAN's conduction edge or within 0.3 eV of it, and at least four of those ionised. Even with their electrons kept at the defect, the nine fell by 25% on average (17% in HSE06 at those structures), and two by over 75%. At the same structures, 31 r²SCAN barriers differed in VASP by 0.05 eV (root mean square; 6%). Against the RPA at the same structures, 36 barriers of defects with H were on average 12% lower in r²SCAN, and 7 to 8% in HSE06 and DD-PBE0, while HISS's scattered by 12%. For 24 of bare vacancies, the root mean square difference was 5% in HSE06 and DD-PBE0, 10% in r²SCAN and 14% in HISS. ", "lab_check": "We found no measurement of single hops in a film, or of H⁻'s, so only H⁺'s long-range diffusion was tested. For H⁺ in crystalline In₂O₃, HSE06's diffusivity at 450 °C was 6 times the measured one, within our bar of 30 times, but its activation energy was 44% (0.21 eV) too high, which misses our bar of 25%. In amorphous InGaZnO₄, HSE06's diffusivity (a geometric mean of eight cells) was off from four measured ones by a factor of 12 (from the logarithms' root mean square), within the bar of 30, being about 12 times too low at 100 °C and 19 times too high at 400. Its activation energy was 54% (0.44 eV) over the slope through those four, which misses the bar of 25%, and the other methods' were 46 to 68% over. The search was widened after the first comparison, in which HSE06 had a factor of 14 and 61%. The four are from one study, by way of a later paper's figure, of films rich in H whose ratio we took to be 1:1:1, and don't lie on one line: deuterium's slope up to 200 °C is 0.89 eV, and H's from 300 °C is 1.29. In crystalline ZnO, where we set no bar as measured slopes disagree, HSE06's diffusivity at 300 °C was about 85 times two measured ones, which traps may lower. Models of films' anneals and transistors' drift that were built on like calculations have missed their tests against measurements.", "cell": {"atoms": "In28 Ga28 Zn14 O98", "side_Å": 12.85, "film's_density_g/cm³": 5.88}, "site": "cell 7, site 144, an O that was chosen at random, apart from its cell's others, but its defect then led to a lower form of the cell, in which it needn't be a typical one", "charges": [{"charge": "+1", "start": {"hydrogen_is": "a hydroxyl", "hydrogen": [{"nearest_O_Å": 1.034, "next_O_Å": 1.44, "between_those_O_Å": 2.47, "nearest_O's_metals": "Ga at 1.86 Å (4 O), In at 2.09 Å (6 O)", "Bader_charge_e": 0.64}]}, "search": "31 relaxations at neighbouring places, 58 NEBs and 71 saddles", "hops": [{"hop": "the proton moves to another O", "saddles_on_the_way": 3, "H_moves_Å": [2.47], "film's_change": {"furthest_move": "In by 1.29 Å", "move_over_0.5_Å": "1 In, 3 O and 1 Ga", "bonds_broken": "4 In–O and 2 Ga–O", "bonds_made": "2 In–O and 1 Ga–O"}, "saddle": {"its_unstable_mode_moves_most": "H", "hydrogen": [{"nearest_O_Å": 1.211, "next_O_Å": 1.24, "between_those_O_Å": 2.45, "nearest_O's_metals": "Ga at 1.90 Å (4 O), In at 2.21 Å (6 O), In at 2.54 Å (5 O)", "Bader_charge_e": 0.61}], "imaginary_wavenumber_cm⁻¹": 910}, "end": {"hydrogen_is": "a hydroxyl", "hydrogen": [{"nearest_O_Å": 0.998, "next_O_Å": 1.69, "between_those_O_Å": 2.68, "nearest_O's_metals": "In at 2.23 Å (5 O), In at 2.25 Å (6 O), In at 2.35 Å (5 O)", "Bader_charge_e": 0.6}]}, "end_over_the_start_eV": {"r²SCAN": 0.38, "HSE06": 0.46, "DD-PBE0": 0.47, "HISS": 0.52, "HSE06, relaxed": 0.44}, "barrier's_range_across_methods": {"eV": 0.23, "percent_of_their_mean": 34}, "zero-point_change_eV": -0.17, "rates": {"100 °C": {"prefactor_THz": 9600.0, "log10_of_the_rate_per_second": {"r²SCAN": 8.5, "HSE06": 7.0, "DD-PBE0": 6.6, "HISS": 5.4, "HSE06, relaxed": 7.2}, "range_in_decades": 3.1, "H's_rate_over_D's": 2.4}, "250 °C": {"prefactor_THz": 3600.0, "log10_of_the_rate_per_second": {"r²SCAN": 10.2, "HSE06": 9.2, "DD-PBE0": 8.9, "HISS": 8.0, "HSE06, relaxed": 9.3}, "range_in_decades": 2.2, "H's_rate_over_D's": 2.0}, "400 °C": {"prefactor_THz": 2200.0, "log10_of_the_rate_per_second": {"r²SCAN": 11.2, "HSE06": 10.4, "DD-PBE0": 10.2, "HISS": 9.5, "HSE06, relaxed": 10.5}, "range_in_decades": 1.7, "H's_rate_over_D's": 1.8}}, "notes": ["Its prefactor is unusually large, as the modes are much softer at the saddle. The harmonic rate may be too high, or another of its saddles may limit it."]}, {"hop": "the proton moves to another O", "saddles_on_the_way": 2, "H_moves_Å": [3.83], "film's_change": {"furthest_move": "O by 0.87 Å", "move_over_0.5_Å": "2 O, 2 In and 1 Ga", "bonds_broken": "2 In–O", "bonds_made": "2 In–O and 1 Ga–O"}, "saddle": {"its_unstable_mode_moves_most": "H", "hydrogen": [{"nearest_O_Å": 1.253, "next_O_Å": 1.26, "between_those_O_Å": 2.51, "nearest_O's_metals": "Ga at 1.95 Å (4 O), Ga at 2.14 Å (6 O), In at 2.19 Å (6 O)", "Bader_charge_e": 0.61}], "imaginary_wavenumber_cm⁻¹": 1176}, "end": {"hydrogen_is": "a hydroxyl", "hydrogen": [{"nearest_O_Å": 0.974, "next_O_Å": 2.23, "between_those_O_Å": 3.19, "nearest_O's_metals": "Ga at 1.91 Å (4 O), Zn at 2.14 Å (4 O), In at 2.22 Å (5 O)", "Bader_charge_e": 0.6}]}, "end_over_the_start_eV": {"r²SCAN": 0.22, "HSE06": 0.3, "DD-PBE0": 0.31, "HISS": 0.36, "HSE06, relaxed": 0.3}, "barrier's_range_across_methods": {"eV": 0.41, "percent_of_their_mean": 44}, "zero-point_change_eV": -0.18, "other_saddles_that_slow_it": [{"over_r²SCAN's_highest_eV": {"r²SCAN": -0.18, "HSE06": -0.36, "DD-PBE0": -0.42, "HISS": -0.62}, "imaginary_wavenumber_cm⁻¹": 126, "zero-point_change_eV": 0.01, "prefactor_THz": {"100 °C": 3.2, "250 °C": 4.3, "400 °C": 5.2}}], "rates": {"100 °C": {"prefactor_THz": 61000.0, "log10_of_the_rate_per_second": {"r²SCAN": 5.2, "HSE06": 4.5, "DD-PBE0": 3.9, "HISS": 1.6, "HSE06, relaxed": 4.5}, "range_in_decades": 3.6, "H's_rate_over_D's": 0.9}, "250 °C": {"prefactor_THz": 13000.0, "log10_of_the_rate_per_second": {"r²SCAN": 7.4, "HSE06": 7.1, "DD-PBE0": 6.9, "HISS": 5.3, "HSE06, relaxed": 7.2}, "range_in_decades": 2.1, "H's_rate_over_D's": 0.9}, "400 °C": {"prefactor_THz": 6800.0, "log10_of_the_rate_per_second": {"r²SCAN": 8.7, "HSE06": 8.5, "DD-PBE0": 8.4, "HISS": 7.4, "HSE06, relaxed": 8.6}, "range_in_decades": 1.2, "H's_rate_over_D's": 0.9}}, "notes": ["Its prefactor is unusually large, as the modes are much softer at the saddle. The harmonic rate may be too high.", "Its rates, and H's over D's (in r²SCAN), count the other saddle given too, while the barrier and the prefactor beside them are those of r²SCAN's highest alone. A height over it is from single points at both saddles, as the search left them, with spin tested only at a narrow gap. Relaxed HSE06 takes HSE06's."]}, {"hop": "the proton moves to another O", "saddles_on_the_way": 1, "at_the_highest": "H turns on its O", "H_moves_Å": [2.84], "film's_change": {"furthest_move": "In by 1.46 Å", "move_over_0.5_Å": "1 In and 1 O", "bonds_broken": "3 In–O", "bonds_made": "2 In–O"}, "saddle": {"its_unstable_mode_moves_most": "H", "hydrogen": [{"nearest_O_Å": 0.967, "next_O_Å": 2.54, "between_those_O_Å": 3.42, "nearest_O's_metals": "Ga at 1.89 Å (4 O), In at 2.07 Å (5 O)", "Bader_charge_e": 0.59}], "atoms_within_3.5_Å_of_the_moving_H_xyz": "H 0.00 0.00 0.00; O 0.61 -0.75 0.05; Ga 0.43 -1.45 1.80; In 1.42 -0.82 -1.86; O -0.61 2.42 0.53; O -0.30 0.04 2.58; O -2.59 -0.17 0.06; O -0.91 -1.52 -2.00; O -0.26 1.79 -2.06; In -2.05 1.64 -0.91; O 2.37 1.15 0.94; In 0.87 1.75 2.27; Ga -2.66 -1.62 -1.07", "imaginary_wavenumber_cm⁻¹": 246}, "end": {"hydrogen_is": "a hydroxyl", "hydrogen": [{"nearest_O_Å": 1.079, "next_O_Å": 1.35, "between_those_O_Å": 2.41, "nearest_O's_metals": "In at 2.18 Å (5 O), In at 2.19 Å (5 O), In at 2.37 Å (6 O)", "Bader_charge_e": 0.63}]}, "end_over_the_start_eV": {"r²SCAN": 0.45, "HSE06": 0.38, "DD-PBE0": 0.35, "HISS": 0.21}, "barrier's_range_across_methods": {"eV": 0.22, "percent_of_their_mean": 33}, "zero-point_change_eV": 0.03, "rates": {"100 °C": {"prefactor_THz": 7.7, "log10_of_the_rate_per_second": {"r²SCAN": 2.6, "HSE06": 3.4, "DD-PBE0": 3.8, "HISS": 5.6, "HSE06, relaxed": 3.4}, "range_in_decades": 3.0, "H's_rate_over_D's": 1.0}, "250 °C": {"prefactor_THz": 13.0, "log10_of_the_rate_per_second": {"r²SCAN": 5.8, "HSE06": 6.3, "DD-PBE0": 6.6, "HISS": 7.9, "HSE06, relaxed": 6.3}, "range_in_decades": 2.1, "H's_rate_over_D's": 1.0}, "400 °C": {"prefactor_THz": 17.0, "log10_of_the_rate_per_second": {"r²SCAN": 7.6, "HSE06": 8.0, "DD-PBE0": 8.2, "HISS": 9.2, "HSE06, relaxed": 8.0}, "range_in_decades": 1.7, "H's_rate_over_D's": 1.1}}, "notes": ["At the end, relaxing in HSE06 led to another structure, with a move of 1.0 Å, so that has no value."]}], "notes": ["It also shifts to and from a neighbouring place, over less than 0.2 eV and with too low a barrier back to count as a hop."]}, {"charge": "−1", "start": {"hydrogen_is": "H on metal", "hydrogen": [{"nearest_O_Å": 2.528, "its_metals": "In at 1.89 Å (5 O), In at 2.04 Å (5 O), In at 2.22 Å (5 O)", "Bader_charge_e": -0.47}]}, "search": "22 relaxations at neighbouring places, 17 NEBs and 25 saddles, after pooling with another search in this cell", "ionising": "It can give electrons to the conduction band, as it becomes a hydroxyl. That is only an upper bound, and has no rate, since the band lies well over its true edge at this k-point.", "hops": [{"hop": "from H on metal to a hydroxyl", "saddles_on_the_way": 1, "H_moves_Å": [2.45], "film's_change": {"furthest_move": "O by 1.22 Å", "move_over_0.5_Å": "1 O and 2 In", "bonds_broken": "4 In–O", "bonds_made": "1 In–O"}, "saddle": {"its_unstable_mode_moves_most": "H", "hydrogen": [{"nearest_O_Å": 1.497, "its_metals": "In at 1.88 Å (4 O), In at 2.07 Å (4 O)", "Bader_charge_e": -0.17}], "atoms_within_3.5_Å_of_the_moving_H_xyz": "H 0.00 0.00 0.00; O -0.08 -1.43 -0.43; In -1.15 0.34 1.45; In 1.62 1.27 -0.22; O 0.63 1.77 -1.90; In -1.40 1.83 -1.64; In 1.76 -2.27 0.20; O -2.76 0.87 -0.31; O 2.85 -0.48 -0.63; O 0.15 -0.20 3.02; O -2.21 -1.49 1.53; O 2.14 1.60 1.73; In -0.41 -2.29 -2.33; O -2.01 0.18 -2.79; Ga -1.48 -3.05 0.68", "imaginary_wavenumber_cm⁻¹": 1133}, "end": {"hydrogen_is": "a hydroxyl", "hydrogen": [{"nearest_O_Å": 0.981, "next_O_Å": 1.91, "between_those_O_Å": 2.89, "nearest_O's_metals": "In at 2.19 Å (6 O), In at 2.20 Å (5 O)", "Bader_charge_e": 0.58}], "trapped_electrons": {"of_the_highest_filled_level": "In with 3 O has 23% (and gains 0.76 e), In with 5 O has 8% (and gains 0.19 e)", "closest_of_those_metals": "In–In at 3.15 Å, against 3.52 in the perfect film"}}, "end_over_the_start_eV": {"r²SCAN": -0.08, "HSE06": -0.18, "DD-PBE0": -0.14, "HISS": -0.02, "HSE06, relaxed": -0.18}, "barrier's_range_across_methods": {"eV": 0.1, "percent_of_their_mean": 9}, "zero-point_change_eV": -0.05, "rates": {"100 °C": {"prefactor_THz": 290.0, "log10_of_the_rate_per_second": {"r²SCAN": -0.9, "HSE06": -0.4, "DD-PBE0": -0.8, "HISS": -1.8, "HSE06, relaxed": -0.5}, "range_in_decades": 1.4, "H's_rate_over_D's": 3.0}, "250 °C": {"prefactor_THz": 140.0, "log10_of_the_rate_per_second": {"r²SCAN": 3.2, "HSE06": 3.5, "DD-PBE0": 3.3, "HISS": 2.5, "HSE06, relaxed": 3.5}, "range_in_decades": 1.0, "H's_rate_over_D's": 2.0}, "400 °C": {"prefactor_THz": 110.0, "log10_of_the_rate_per_second": {"r²SCAN": 5.5, "HSE06": 5.8, "DD-PBE0": 5.6, "HISS": 5.0, "HSE06, relaxed": 5.8}, "range_in_decades": 0.8, "H's_rate_over_D's": 1.7}}}, {"hop": "H moves among the metals", "saddles_on_the_way": 3, "at_the_highest": "a rearrangement on the way", "H_moves_Å": [2.21], "film's_change": {"furthest_move": "O by 1.73 Å", "move_over_0.5_Å": "6 O, 4 In, 1 Zn and 2 Ga", "bonds_broken": "5 In–O, 4 Ga–O and 2 Zn–O", "bonds_made": "3 In–O, 1 Ga–O and 1 Zn–O"}, "saddle": {"its_unstable_mode_moves_most": "O", "hydrogen": [{"nearest_O_Å": 2.281, "its_metals": "In at 1.77 Å (4 O), In at 2.05 Å (4 O)", "Bader_charge_e": -0.4}], "moving_O's_metals": "Zn at 1.83 Å (4 O), In at 1.99 Å (4 O)", "imaginary_wavenumber_cm⁻¹": 96}, "end": {"hydrogen_is": "H on metal", "hydrogen": [{"nearest_O_Å": 2.339, "its_metals": "In at 1.70 Å (4 O), Ga at 2.00 Å (4 O)", "Bader_charge_e": -0.35}]}, "end_over_the_start_eV": {"r²SCAN": 0.64, "HSE06": 0.54, "DD-PBE0": 0.51, "HISS": 0.36, "HSE06, relaxed": 0.53}, "barrier's_range_across_methods": {"eV": 0.04, "percent_of_their_mean": 3}, "zero-point_change_eV": -0.01, "rates": {"100 °C": {"prefactor_THz": 62.0, "log10_of_the_rate_per_second": {"r²SCAN": -4.7, "HSE06": -4.8, "DD-PBE0": -4.8, "HISS": -4.4, "HSE06, relaxed": -4.9}, "range_in_decades": 0.5, "H's_rate_over_D's": 1.0}, "250 °C": {"prefactor_THz": 70.0, "log10_of_the_rate_per_second": {"r²SCAN": 0.6, "HSE06": 0.6, "DD-PBE0": 0.6, "HISS": 0.9, "HSE06, relaxed": 0.5}, "range_in_decades": 0.4, "H's_rate_over_D's": 1.0}, "400 °C": {"prefactor_THz": 75.0, "log10_of_the_rate_per_second": {"r²SCAN": 3.6, "HSE06": 3.6, "DD-PBE0": 3.6, "HISS": 3.8, "HSE06, relaxed": 3.5}, "range_in_decades": 0.3, "H's_rate_over_D's": 1.0}}}, {"hop": "H moves among the metals", "saddles_on_the_way": 1, "H_moves_Å": [3.86], "film's_change": {"furthest_move": "O by 0.44 Å"}, "saddle": {"its_unstable_mode_moves_most": "H", "hydrogen": [{"nearest_O_Å": 2.361, "its_metals": "Ga at 1.86 Å (4 O), In at 2.08 Å (4 O)", "Bader_charge_e": -0.46}], "imaginary_wavenumber_cm⁻¹": 92}, "end": {"hydrogen_is": "H on metal", "hydrogen": [{"nearest_O_Å": 2.205, "its_metals": "Ga at 1.63 Å (4 O), In at 2.11 Å (5 O)", "Bader_charge_e": -0.42}]}, "end_over_the_start_eV": {"r²SCAN": 1.2, "HSE06": 1.23, "DD-PBE0": 1.25, "HISS": 1.31, "HSE06, relaxed": 1.22}, "barrier's_range_across_methods": {"eV": 0.28, "percent_of_their_mean": 17}, "zero-point_change_eV": -0.07, "rates": {"100 °C": {"prefactor_THz": 55.0, "log10_of_the_rate_per_second": {"r²SCAN": -7.4, "HSE06": -8.6, "DD-PBE0": -9.1, "HISS": -11.2, "HSE06, relaxed": -8.6}, "range_in_decades": 3.8, "H's_rate_over_D's": 1.2}, "250 °C": {"prefactor_THz": 39.0, "log10_of_the_rate_per_second": {"r²SCAN": -1.5, "HSE06": -2.3, "DD-PBE0": -2.7, "HISS": -4.2, "HSE06, relaxed": -2.3}, "range_in_decades": 2.7, "H's_rate_over_D's": 1.1}, "400 °C": {"prefactor_THz": 34.0, "log10_of_the_rate_per_second": {"r²SCAN": 1.8, "HSE06": 1.2, "DD-PBE0": 0.9, "HISS": -0.3, "HSE06, relaxed": 1.2}, "range_in_decades": 2.1, "H's_rate_over_D's": 1.1}}}]}], "note_on_the_runs": "A run of rough relaxations has up to four, with the time of all and the steps of the longest.", "run_times": ["rough r²SCAN relaxations of a search, in our DFT code, 44 runs (169 atoms): 115 to 583 s each on 8 vCPUs (AMD EPYC, Intel Xeon).", "rough r²SCAN bands, with their saddles and descents, in our DFT code, 160 runs (169 atoms): 129 to 2,526 s each on 8 vCPUs (AMD EPYC, AMD EPYC 9755, Intel Xeon).", "r²SCAN saddle search and single point, in our DFT code, 7 runs (169 atoms): 305 to 417 s each on 8 vCPUs (AMD EPYC, AMD EPYC 9755).", "single points in HSE06, DD-PBE0, HISS, with the search for lower states, in our DFT code, 10 runs (169 atoms): 41 to 53 s each on one H200.", "HSE06 saddle search and single point, in our DFT code, 5 runs (169 atoms): 29 to 40 s each on one H200.", "r²SCAN relaxation and single point, in our DFT code, 6 runs (169 atoms): 236 to 344 s each on 8 vCPUs (AMD EPYC, AMD EPYC 9755).", "HSE06 relaxation and single point, in our DFT code, 5 runs (169 atoms): 22 to 34 s each on one H200.", "the whole cell's rough r²SCAN force constants, by finite differences, in our DFT code, 7 runs (169 atoms): 194 to 227 s each on one H200.", "a rough r²SCAN saddle and its descents, in our DFT code, 3 runs (169 atoms): 389 to 718 s each on 4 vCPUs (AMD EPYC 9755, Intel Xeon).", "single points in HSE06, DD-PBE0, HISS, with the search for lower states, in our DFT code, 2 runs (169 atoms): 39 to 40 s each on one H100.", "HSE06 saddle search and single point, in our DFT code (169 atoms): 29 s on one H100.", "HSE06 relaxation and single point, in our DFT code (169 atoms): 23 s on one H100.", "the whole cell's rough r²SCAN force constants, by finite differences, in our DFT code, 4 runs (169 atoms): 176 to 212 s each on one H100.", "single points in r²SCAN, HSE06, DD-PBE0, HISS, with the search for lower states, in our DFT code, 5 runs (169 atoms): 45 to 70 s each on one H100."]}